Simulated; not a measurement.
{"formula": "Cs2Cd2S3", "space_group": "C2/m", "property": "orbital make-up of the electronic states", "method": {"name": "r²SCAN+rVV10, with Löwdin's projections of the states", "program": "our DFT code", "known_error": "In our tests on 61 crystals, our DFT code and VASP agreed within 0.05 eV on a centre and 1 point on a share nine times in ten, but another choice of orbitals often changes a share by 10 to 60% of itself, and typically moves a centre by 0.1 eV, or by 0.3 for an early metal's d and 0.7 for a metal's p."}, "notes": ["Our DFT code projects the states on free atoms' orbitals, made orthogonal by Löwdin's method, and our own script averages over energy, so counts and shares are approximate.", "A shell's centre is the mean energy of the middle 80% of its filled states, over all its element's atoms, and its marks are the means around their 10% and 90% points. Its count includes its share of the bonds, so a formally empty shell has one too.", "In our tests against measurement (in arXiv:1505.05245 and arXiv:2007.11150), r²SCAN put the d states of Zn and Cd 1.6 to 3.2 eV too high.", "Energies are from the valence-band top, and states are counted down to −17 eV. A shell may have gaps between its marks, so its centre is a mean and needn't be a level. Weight in a distant band can pull a mark far out, and the centre too.", "The shares of the highest filled and the lowest empty state are means over any states that are degenerate with them. Those within 0.3 eV can differ, since a flatter band nearby can outweigh that state.", "The empty d shell of Cs isn't projected on, so the other atoms' shares take in part of that weight.", "These states are calculated without spin–orbit coupling, which would split Cs 5p.", "The remaining notes are on the crystal's structure and ground state.", "The gap in r²SCAN+rVV10 is typically 20 to 30% too narrow, by our tests."], "caution": "Some of these results are doubtful; see the notes after them.", "structure": {"cell": {"a": 14.136, "b": 4.253, "c": 8.664, "beta": 124.07}, "sites": [["Cs", "4i", 0.4352, 0, 0.6522], ["Cd", "4i", 0.1962, 0, 0.0775], ["S", "2a", 0, 0, 0], ["S", "4i", 0.1857, 0, 0.7599]], "relaxed_in": "r²SCAN+rVV10", "starting_structure": "a calculated one from the Alexandria database"}, "values": {"filled_shells": {"Cs 5p": {"electrons_per_atom": 6.0, "centre_eV": -8.14, "lower_mark_eV": -8.5, "upper_mark_eV": -7.6}, "Cd 4d": {"electrons_per_atom": 10.0, "centre_eV": -7.92, "lower_mark_eV": -8.3, "upper_mark_eV": -7.5}, "S 3p": {"electrons_per_atom": 5.3, "centre_eV": -1.66, "lower_mark_eV": -4.4, "upper_mark_eV": -0.5}}, "shares_within_0.3_eV_of_the_valence_band_top_percent": {"S 3p": 94, "Cd 4d": 2, "the rest": 4}, "shares_within_0.3_eV_of_the_conduction_band_bottom_percent": {"S 3p": 16, "the rest": 84}, "shares_of_the_highest_filled_state_percent": {"S 3p": 95, "Cd 4d": 3, "the rest": 3}, "shares_of_the_lowest_empty_state_percent": {"S 3p": 11, "the rest": 89}}, "ground_state": {"method": "r²SCAN+rVV10", "program": "our DFT code", "energy_above_hull_meV_per_atom": 29, "magnetic_order": "none"}, "notes_on_the_results": {"notes": ["The highest energy at which Cs 5p holds most of the states is −8.25 eV, with no empty range between that and the next filled states.", "The rest of the states lies in shells that aren't named, such as most elements' outer s, or in no orbital, as between the atoms. At the conduction-band bottom it is so large that the named shells are a poor description. Most metals' empty p shells aren't projected on, so their neighbours' counts and shares take in part of that weight."]}, "run_times": {"this_property": ["Our DFT code, r²SCAN+rVV10 single point with density of states (7 atoms, 7×7×7 k-mesh, 15×15×15 k-mesh for the density of states): 59 s on 16 vCPUs (Intel Xeon)."]}}